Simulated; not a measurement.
{"formula": "CaCrO4", "space_group": "I4_1/amd", "property": "shifts of the vibrations at Γ with pressure", "method": {"name": "harmonic modes at Γ, from force constants by perturbation theory in r²SCAN, in cells with 2% less and more volume, with the shape and atoms relaxed", "program": "The DFT code, with our own scripts for the modes and their slopes", "known_error": "In our tests on 14 insulators without moments, half of 62 measured slopes, all under 10 cm⁻¹ per GPa, were met within 0.4, and nine in ten within 1.1."}, "notes": ["A Grüneisen parameter is −d ln ν/d ln V, and a slope is that times the frequency over the bulk modulus, both at zero pressure and 0 K.", "In our tests, two codes' Grüneisen parameters differed by up to 0.15 for lines above 170 cm⁻¹, and mostly by up to 0.4 for those from 90 to 150, and none under 90 was compared. For a line near 90 cm⁻¹ that pressure softens fast, they were −5.9 and −4.4.", "Polar modes are taken at their transverse frequencies.", "The remaining notes are on the crystal's structure and ground state.", "In a chromate or an alkali metal's vanadate, the gap in r²SCAN can be too wide, as four were by 15 to 23% in our tests."], "structure": {"origin_choice": 2, "cell": {"a": 7.23, "c": 6.254}, "sites": [["Ca", "4a", 0, 0.75, 0.125], ["Cr", "4b", 0, 0.25, 0.375], ["O", "16h", 0, 0.0702, 0.2154]], "relaxed_in": "r²SCAN", "starting_structure": "a measured one from the Crystallography Open Database"}, "values": {"highest_mode_slope_cm-1_per_GPa": 5.4, "highest_mode_gruneisen_parameter": 0.45, "least_gruneisen_parameter_of_modes_from_50_cm-1": -13.3, "modes": [{"frequency_cm-1": 59, "symmetry": "B1u", "allowed_in": "neither Raman nor infrared", "gruneisen_parameter": -13.3, "slope_cm-1_per_GPa": -10.0, "kinetic_energy_and_motion": "O 100%; turns CrO₄ groups"}, {"frequency_cm-1": 115, "symmetry": "Eg", "allowed_in": "Raman", "gruneisen_parameter": -0.4, "slope_cm-1_per_GPa": -0.6, "kinetic_energy_and_motion": "O 60%, Cr 32%; shifts CrO₄ groups"}, {"frequency_cm-1": 153, "symmetry": "A2g", "allowed_in": "neither Raman nor infrared", "gruneisen_parameter": -0.7, "slope_cm-1_per_GPa": -1.4, "kinetic_energy_and_motion": "O 100%; turns CrO₄ groups"}, {"frequency_cm-1": 154, "symmetry": "Eg", "allowed_in": "Raman", "gruneisen_parameter": 1.2, "slope_cm-1_per_GPa": 2.4, "kinetic_energy_and_motion": "O 60%, Ca 34%; turns CrO₄ groups"}, {"frequency_cm-1": 154, "symmetry": "B1g", "allowed_in": "Raman", "gruneisen_parameter": 1.0, "slope_cm-1_per_GPa": 1.9, "kinetic_energy_and_motion": "Ca 36%, Cr 32%, O 32%; shifts CrO₄ groups"}, {"frequency_cm-1": 181, "symmetry": "Eu", "allowed_in": "infrared", "gruneisen_parameter": 1.01, "slope_cm-1_per_GPa": 2.3, "kinetic_energy_and_motion": "O 59%, Ca 34%"}, {"frequency_cm-1": 235, "symmetry": "A2u", "allowed_in": "infrared", "gruneisen_parameter": 1.79, "slope_cm-1_per_GPa": 5.4, "kinetic_energy_and_motion": "Ca 71%, O 24%"}, {"frequency_cm-1": 236, "symmetry": "Eg", "allowed_in": "Raman", "gruneisen_parameter": 3.69, "slope_cm-1_per_GPa": 11.2, "kinetic_energy_and_motion": "Ca 58%, O 30%"}, {"frequency_cm-1": 238, "symmetry": "B1g", "allowed_in": "Raman", "gruneisen_parameter": 2.0, "slope_cm-1_per_GPa": 6.1, "kinetic_energy_and_motion": "Ca 64%, O 23%"}, {"frequency_cm-1": 248, "symmetry": "Eu", "allowed_in": "infrared", "gruneisen_parameter": 3.15, "slope_cm-1_per_GPa": 10.0, "kinetic_energy_and_motion": "O 54%, Ca 41%"}, {"frequency_cm-1": 316, "symmetry": "B2g", "allowed_in": "Raman", "gruneisen_parameter": -0.24, "slope_cm-1_per_GPa": -1.0, "kinetic_energy_and_motion": "O 100%; bends CrO₄ groups"}, {"frequency_cm-1": 356, "symmetry": "Eu", "allowed_in": "infrared", "gruneisen_parameter": -0.17, "slope_cm-1_per_GPa": -0.8, "kinetic_energy_and_motion": "O 79%, Cr 21%; bends CrO₄ groups"}, {"frequency_cm-1": 357, "symmetry": "A1u", "allowed_in": "neither Raman nor infrared", "gruneisen_parameter": 0.07, "slope_cm-1_per_GPa": 0.3, "kinetic_energy_and_motion": "O 100%; bends CrO₄ groups"}, {"frequency_cm-1": 389, "symmetry": "A1g", "allowed_in": "Raman", "gruneisen_parameter": 0.35, "slope_cm-1_per_GPa": 1.7, "kinetic_energy_and_motion": "O 100%; bends CrO₄ groups"}, {"frequency_cm-1": 397, "symmetry": "Eg", "allowed_in": "Raman", "gruneisen_parameter": 0.12, "slope_cm-1_per_GPa": 0.6, "kinetic_energy_and_motion": "O 82%, Cr 18%; bends CrO₄ groups"}, {"frequency_cm-1": 426, "symmetry": "B2u", "allowed_in": "neither Raman nor infrared", "gruneisen_parameter": 0.45, "slope_cm-1_per_GPa": 2.5, "kinetic_energy_and_motion": "O 100%; bends CrO₄ groups"}, {"frequency_cm-1": 448, "symmetry": "A2u", "allowed_in": "infrared", "gruneisen_parameter": 0.45, "slope_cm-1_per_GPa": 2.6, "kinetic_energy_and_motion": "O 72%, Cr 26%; bends CrO₄ groups"}, {"frequency_cm-1": 479, "symmetry": "B1g", "allowed_in": "Raman", "gruneisen_parameter": 0.46, "slope_cm-1_per_GPa": 2.8, "kinetic_energy_and_motion": "O 80%, Cr 20%; bends CrO₄ groups"}, {"frequency_cm-1": 904, "symmetry": "Eu", "allowed_in": "infrared", "gruneisen_parameter": 0.47, "slope_cm-1_per_GPa": 5.4, "kinetic_energy_and_motion": "O 68%, Cr 32%; stretches Cr–O antisymmetrically"}, {"frequency_cm-1": 916, "symmetry": "B1g", "allowed_in": "Raman", "gruneisen_parameter": 0.45, "slope_cm-1_per_GPa": 5.3, "kinetic_energy_and_motion": "O 65%, Cr 34%; stretches Cr–O antisymmetrically"}, {"frequency_cm-1": 930, "symmetry": "B2u", "allowed_in": "neither Raman nor infrared", "gruneisen_parameter": 0.51, "slope_cm-1_per_GPa": 6.0, "kinetic_energy_and_motion": "O 100%; stretches Cr–O symmetrically"}, {"frequency_cm-1": 936, "symmetry": "A2u", "allowed_in": "infrared", "gruneisen_parameter": 0.44, "slope_cm-1_per_GPa": 5.2, "kinetic_energy_and_motion": "O 63%, Cr 37%; stretches Cr–O antisymmetrically"}, {"frequency_cm-1": 938, "symmetry": "A1g", "allowed_in": "Raman", "gruneisen_parameter": 0.51, "slope_cm-1_per_GPa": 6.1, "kinetic_energy_and_motion": "O 100%; stretches Cr–O symmetrically"}, {"frequency_cm-1": 944, "symmetry": "Eg", "allowed_in": "Raman", "gruneisen_parameter": 0.45, "slope_cm-1_per_GPa": 5.4, "kinetic_energy_and_motion": "O 68%, Cr 32%; stretches Cr–O antisymmetrically"}], "bulk_modulus_GPa": 78, "percent_change_of_axes_for_1_percent_of_volume": {"a": 0.4, "c": 0.2}}, "measured": ["Measured: bulk modulus 103.7 GPa (powder, energy-dispersive X-ray diffraction in a diamond anvil cell).", "Measured: bulk modulus 103.7 GPa."], "ground_state": {"method": "r²SCAN", "program": "dft", "energy_above_hull_meV_per_atom": 0, "magnetic_order": "none"}, "notes_on_the_results": {"notes": ["A separate calculation of its harmonic spectrum, by frozen waves, found no imaginary mode at its own wavevectors."]}, "run_times": {"this_property": ["r²SCAN relaxation in a fixed cell, 5 runs (12 atoms, 256 k-points): from 7 s (2 steps) to 11 s (3 steps) on 16 vCPUs (AMD EPYC), summing to 44 s.", "r²SCAN DFPT Γ-point phonons with their ground state, 3 runs (12 atoms, 5×5×5 k-mesh): 16 to 20 s each on 16 vCPUs (AMD EPYC), summing to 54 s.", "Together these used 26 vCPU-minutes."]}}